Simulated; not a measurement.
{"material": "amorphous Be₀.₈Al₀.₂O₁.₁ on GaN", "family": "amorphous insulators on GaN and silicon carbide", "design": {"channel": "GaN", "host": "Be", "guest": "Al", "share": 0.2, "nitrogen": 0}, "what": "one cell of amorphous Be₀.₈Al₀.₂O₁.₁", "formula": "Al14Be56O77", "method": "Quenched from the melt with the learned potential PET-MAD, which also gave the vibrations, and relaxed with its cell in r²SCAN (our DFT code). The gap with vibrations is from one snapshot, so its difference from the gap at rest is noisy. A gap is at Γ. It passes over one filled level for every 20 anions, and up to as many empty ones that are spread over fewer than ten atoms. The optical permittivity is from r²SCAN in VASP.", "check_against_measurements": {"summary": "Barriers for holes were compared with 18 photoemission values from three groups, mostly of simple oxides on GaN. A change of insulator within one group's values was 0.63 eV off, against 1.03 eV for predicting no change, but among the metal oxides alone it was hardly better than predicting no change. Barriers for electrons failed the same check (1.6 eV off, no better than no change), and oxynitrides, the interface's own dipole and the other properties are unchecked.", "properties": {"barrier for holes": {"bar": "missed, with an error in a change of 0.63 eV, where 0.5 was allowed and predicting no change gives 1.03", "least_change_taken_as_resolved": "0.65 eV"}}, "failed": {"barrier for electrons": "an error in a change of 1.63 eV, against a bar of 0.50 and 1.60 for predicting no change"}}, "known_limit": "Against 12 measured cases on GaN and SiC, ten of this method's conduction edges were within about 0.8 eV, as often high as low. MgO's was about 3 eV too low, and that of an oxide of Al and Ti 1.5 eV too high. So a change in the barrier for electrons between insulators was no better than predicting none.", "caveats": ["By our own rule, a cell is partly crystallised if its cations' strongest Bragg peak is over half a perfect crystal's. Glassy ones have 0.15 to 0.4 of it, and some lie between.", "The hybrid's gaps of these glasses can miss those of real films by about 2 eV either way. Silica's is 9.9 eV against a measured 8.9 (Afanas'ev and Stesmans, 2000), and MgO's barriers on GaN are 2.3 eV for holes and 0.1 for electrons, against a measured 1.2 and 2.8 (Supardan and colleagues, 2019)."], "quench_ps": 15.0, "partly_crystallised": false, "density_g_cm3": 2.47, "optical_permittivity_zz": 2.624, "gap_ev": {"r2scan": 5.059, "hse06": 6.194, "dielectric_dependent_pbe0": 8.258, "dielectric_dependent_pbe0_with_vibrations": 7.944}, "cations": {"Al": {"anions_around": 4.143, "median_bond_angstrom": 1.776}, "Be": {"anions_around": 3.464, "median_bond_angstrom": 1.596}}, "largest_force_left_ev_angstrom": 0.06, "structure_from_learned_potential": {"lattice_angstrom": [[11.232, 0.0, 0.0], [0.0, 11.232, 0.0], [0.0, 0.0, 11.232]], "sites_fractional": [["Be", 0.0568, 0.5312, 0.1539], ["Be", 0.2629, 0.9699, 0.5811], ["O", 0.1552, 0.5968, 0.4964], ["O", 0.6161, 0.9468, 0.6106], ["O", 0.5773, 0.5136, 0.9566], ["O", 0.0742, 0.8424, 0.126], ["O", 0.9413, 0.6939, 0.8788], ["O", 0.1753, 0.983, 0.6828], ["O", 0.5864, 0.902, 0.8276], ["Be", 0.0607, 0.1427, 0.32], ["Be", 0.9861, 0.2094, 0.8018], ["Al", 0.1158, 0.9222, 0.3741], ["O", 0.6734, 0.3251, 0.8638], ["Al", 0.9181, 0.3753, 0.9762], ["Be", 0.9148, 0.6295, 0.0003], ["Be", 0.2801, 0.8021, 0.7706], ["O", 0.2687, 0.4472, 0.3582], ["O", 0.2707, 0.1873, 0.7059], ["O", 0.3942, 0.0262, 0.5878], ["Be", 0.7366, 0.3159, 0.3136], ["O", 0.8087, 0.9072, 0.8949], ["O", 0.1154, 0.5413, 0.881], ["Be", 0.9885, 0.7763, 0.2189], ["O", 0.7669, 0.1827, 0.297], ["Be", 0.8816, 0.6071, 0.7784], ["Be", 0.843, 0.3677, 0.5324], ["O", 0.6777, 0.9501, 0.3154], ["O", 0.8175, 0.3212, 0.658], ["Al", 0.2288, 0.5324, 0.9863], ["Be", 0.3719, 0.7761, 0.0082], ["Al", 0.7067, 0.4002, 0.7321], ["O", 0.0185, 0.0381, 0.4244], ["O", 0.1651, 0.029, 0.2587], ["Be", 0.4537, 0.0839, 0.4688], ["Be", 0.9232, 0.8381, 0.8805], ["Be", 0.4827, 0.61, 0.9007], ["Be", 0.0804, 0.8817, 0.7244], ["Be", 0.9818, 0.3488, 0.2043], ["O", 0.9608, 0.8954, 0.6341], ["Al", 0.8124, 0.545, 0.1777], ["O", 0.3467, 0.5671, 0.8839], ["Be", 0.5572, 0.7918, 0.1101], ["Be", 0.8689, 0.7935, 0.6124], ["Be", 0.7936, 0.0382, 0.8831], ["O", 0.8718, 0.8237, 0.2771], ["Be", 0.6738, 0.0544, 0.5493], ["Be", 0.3823, 0.2359, 0.8362], ["Be", 0.5735, 0.3745, 0.9468], ["O", 0.4716, 0.8509, 0.46], ["Be", 0.5347, 0.2463, 0.1547], ["Be", 0.916, 0.4729, 0.3547], ["O", 0.8036, 0.0888, 0.5823], ["Be", 0.5647, 0.0442, 0.8557], ["O", 0.7012, 0.7408, 0.424], ["Be", 0.69, 0.8421, 0.9404], ["Be", 0.2852, 0.3184, 0.6684], ["Be", 0.1753, 0.7488, 0.1222], ["Be", 0.0776, 0.654, 0.8047], ["O", 0.0484, 0.4528, 0.2886], ["O", 0.4456, 0.5239, 0.191], ["Be", 0.4811, 0.9056, 0.5876], ["O", 0.8466, 0.1523, 0.8204], ["O", 0.235, 0.8961, 0.4718], ["O", 0.4879, 0.6976, 0.0248], ["Be", 0.6614, 0.0271, 0.0786], ["O", 0.1963, 0.43, 0.6933], ["Be", 0.6834, 0.6817, 0.7821], ["O", 0.0219, 0.4114, 0.0836], ["Be", 0.7912, 0.9255, 0.235], ["Be", 0.1936, 0.152, 0.9566], ["O", 0.6719, 0.0902, 0.9369], ["O", 0.0071, 0.1591, 0.66], ["O", 0.1618, 0.2379, 0.3551], ["O", 0.5347, 0.6755, 0.7796], ["O", 0.4, 0.8086, 0.6752], ["Be", 0.7028, 0.6104, 0.4011], ["O", 0.0969, 0.1392, 0.8553], ["Be", 0.1506, 0.3752, 0.3464], ["O", 0.1659, 0.6115, 0.1097], ["Be", 0.6709, 0.8793, 0.7126], ["Be", 0.3434, 0.8225, 0.429], ["O", 0.1565, 0.0416, 0.0282], ["O", 0.8054, 0.0191, 0.131], ["O", 0.7556, 0.7707, 0.6951], ["Be", 0.3775, 0.742, 0.2352], ["O", 0.2766, 0.4125, 0.0701], ["Al", 0.6333, 0.1012, 0.3108], ["O", 0.5917, 0.4195, 0.6279], ["O", 0.5937, 0.5278, 0.4137], ["O", 0.9883, 0.2064, 0.2178], ["Be", 0.321, 0.489, 0.7664], ["O", 0.3591, 0.2609, 0.1989], ["O", 0.6582, 0.5703, 0.1684], ["O", 0.3056, 0.7905, 0.1251], ["O", 0.9115, 0.7064, 0.5142], ["O", 0.356, 0.8245, 0.8839], ["O", 0.1549, 0.7547, 0.7464], ["O", 0.5125, 0.775, 0.2381], ["O", 0.0845, 0.7707, 0.3347], ["Be", 0.7106, 0.5671, 0.9325], ["O", 0.4678, 0.1234, 0.8006], ["Be", 0.538, 0.5759, 0.0854], ["O", 0.9429, 0.4517, 0.4916], ["Be", 0.145, 0.118, 0.7185], ["O", 0.8434, 0.3975, 0.241], ["Be", 0.3819, 0.1054, 0.6982], ["Al", 0.3307, 0.4216, 0.2162], ["Be", 0.3588, 0.295, 0.0487], ["O", 0.5869, 0.1184, 0.4625], ["O", 0.4006, 0.3654, 0.7714], ["O", 0.8278, 0.5134, 0.0006], ["O", 0.8296, 0.2534, 0.0288], ["Al", 0.5725, 0.4814, 0.2679], ["O", 0.3593, 0.3559, 0.5536], ["O", 0.708, 0.7044, 0.9227], ["O", 0.3786, 0.5583, 0.6377], ["O", 0.8287, 0.5898, 0.3367], ["O", 0.311, 0.7142, 0.3524], ["Be", 0.8443, 0.1854, 0.677], ["O", 0.3046, 0.2205, 0.948], ["Be", 0.1355, 0.9664, 0.135], ["O", 0.3887, 0.0775, 0.357], ["Al", 0.2752, 0.4897, 0.5259], ["O", 0.5807, 0.115, 0.1624], ["Be", 0.4546, 0.4095, 0.6442], ["O", 0.5998, 0.3311, 0.2548], ["Al", 0.2806, 0.1541, 0.2883], ["Al", 0.8477, 0.1649, 0.1638], ["Al", 0.591, 0.8299, 0.3632], ["O", 0.9931, 0.5702, 0.7055], ["O", 0.5, 0.3057, 0.0333], ["O", 0.9869, 0.3494, 0.8368], ["Al", 0.0051, 0.5853, 0.5486], ["Be", 0.475, 0.8165, 0.8072], ["O", 0.9431, 0.6369, 0.1379], ["Be", 0.4407, 0.6724, 0.6763], ["Be", 0.842, 0.7341, 0.3863], ["Be", 0.1803, 0.6866, 0.39], ["O", 0.6307, 0.8893, 0.0594], ["Al", 0.9535, 0.0383, 0.5687], ["Be", 0.7448, 0.2161, 0.9166], ["O", 0.0333, 0.9089, 0.8572], ["Be", 0.6308, 0.4225, 0.4969], ["Be", 0.0777, 0.4491, 0.7791], ["Be", 0.0824, 0.0135, 0.9171], ["O", 0.7545, 0.5473, 0.7795], ["O", 0.738, 0.3584, 0.4476]]}, "structure_after_r2scan": {"lattice_angstrom": [[11.188, 0.042, 0.169], [0.042, 11.158, 0.228], [0.169, 0.228, 11.396]], "sites_fractional": [["Be", 0.0491, 0.5345, 0.1406], ["Be", 0.27, 0.9711, 0.588], ["O", 0.152, 0.5975, 0.4967], ["O", 0.6182, 0.9465, 0.6083], ["O", 0.5752, 0.5128, 0.959], ["O", 0.0757, 0.8483, 0.1355], ["O", 0.9414, 0.6905, 0.8709], ["O", 0.181, 0.9815, 0.6894], ["O", 0.5863, 0.9043, 0.827], ["Be", 0.056, 0.1483, 0.3217], ["Be", 0.9868, 0.2075, 0.803], ["Al", 0.1245, 0.9322, 0.3848], ["O", 0.6729, 0.3258, 0.8634], ["Al", 0.9205, 0.3737, 0.9731], ["Be", 0.9046, 0.6259, 0.9921], ["Be", 0.2799, 0.8056, 0.7746], ["O", 0.2635, 0.4472, 0.3588], ["O", 0.2687, 0.188, 0.6995], ["O", 0.3989, 0.031, 0.5919], ["Be", 0.738, 0.3089, 0.3125], ["O", 0.8089, 0.9051, 0.8936], ["O", 0.1187, 0.5341, 0.873], ["Be", 0.9972, 0.8022, 0.241], ["O", 0.7661, 0.1754, 0.293], ["Be", 0.8814, 0.6052, 0.7759], ["Be", 0.8433, 0.3625, 0.529], ["O", 0.672, 0.9485, 0.3152], ["O", 0.8194, 0.3219, 0.6571], ["Al", 0.2256, 0.5307, 0.9807], ["Be", 0.3717, 0.7791, 0.0108], ["Al", 0.7087, 0.4024, 0.7306], ["O", 0.0204, 0.0443, 0.4279], ["O", 0.1754, 0.029, 0.2603], ["Be", 0.4561, 0.0938, 0.4738], ["Be", 0.9236, 0.8354, 0.8774], ["Be", 0.4813, 0.6096, 0.901], ["Be", 0.0841, 0.8802, 0.7279], ["Be", 0.9817, 0.3481, 0.1995], ["O", 0.9675, 0.8916, 0.6353], ["Al", 0.8095, 0.5426, 0.1769], ["O", 0.3477, 0.5666, 0.8805], ["Be", 0.5552, 0.7886, 0.1119], ["Be", 0.872, 0.7932, 0.6117], ["Be", 0.7933, 0.037, 0.8858], ["O", 0.87, 0.8261, 0.2841], ["Be", 0.6767, 0.0582, 0.5488], ["Be", 0.3933, 0.2418, 0.8445], ["Be", 0.5753, 0.3745, 0.9488], ["O", 0.4719, 0.85, 0.4652], ["Be", 0.5289, 0.2431, 0.1542], ["Be", 0.916, 0.4716, 0.3507], ["O", 0.8051, 0.0904, 0.5883], ["Be", 0.5645, 0.0447, 0.858], ["O", 0.6937, 0.7315, 0.4219], ["Be", 0.6898, 0.8392, 0.9403], ["Be", 0.2906, 0.32, 0.6685], ["Be", 0.1724, 0.7512, 0.1167], ["Be", 0.0781, 0.6509, 0.8021], ["O", 0.0454, 0.452, 0.2801], ["O", 0.444, 0.52, 0.191], ["Be", 0.484, 0.908, 0.5877], ["O", 0.8475, 0.1521, 0.8222], ["O", 0.2394, 0.9012, 0.4813], ["O", 0.4862, 0.6981, 0.0266], ["Be", 0.6597, 0.0246, 0.0795], ["O", 0.1976, 0.431, 0.6839], ["Be", 0.6842, 0.6829, 0.7824], ["O", 0.0219, 0.4096, 0.0775], ["Be", 0.7874, 0.9256, 0.2368], ["Be", 0.1946, 0.1517, 0.9526], ["O", 0.6699, 0.0893, 0.9375], ["O", 0.0085, 0.1567, 0.6619], ["O", 0.1575, 0.2392, 0.353], ["O", 0.5354, 0.678, 0.7808], ["O", 0.4006, 0.813, 0.6798], ["Be", 0.6983, 0.6028, 0.3944], ["O", 0.0985, 0.1362, 0.8552], ["Be", 0.1448, 0.3786, 0.3472], ["O", 0.1599, 0.6169, 0.0946], ["Be", 0.6722, 0.8825, 0.7121], ["Be", 0.3446, 0.8238, 0.436], ["O", 0.1626, 0.0376, 0.0261], ["O", 0.804, 0.0164, 0.1293], ["O", 0.7583, 0.7743, 0.6962], ["Be", 0.3732, 0.749, 0.2385], ["O", 0.2754, 0.4158, 0.0731], ["Al", 0.627, 0.1015, 0.3096], ["O", 0.5969, 0.4199, 0.6262], ["O", 0.592, 0.5165, 0.4085], ["O", 0.9875, 0.2038, 0.2151], ["Be", 0.3238, 0.4934, 0.7643], ["O", 0.359, 0.2606, 0.1985], ["O", 0.6558, 0.5684, 0.1666], ["O", 0.3032, 0.7936, 0.1274], ["O", 0.9052, 0.7045, 0.5136], ["O", 0.3532, 0.8261, 0.8863], ["O", 0.1581, 0.7531, 0.7484], ["O", 0.5091, 0.7755, 0.24], ["O", 0.0848, 0.7852, 0.3487], ["Be", 0.7091, 0.5627, 0.9306], ["O", 0.4678, 0.1261, 0.8019], ["Be", 0.5359, 0.5737, 0.0855], ["O", 0.9439, 0.449, 0.4864], ["Be", 0.1465, 0.1174, 0.7182], ["O", 0.8416, 0.3944, 0.2393], ["Be", 0.3828, 0.1096, 0.7005], ["Al", 0.3259, 0.4211, 0.2171], ["Be", 0.3547, 0.2968, 0.05], ["O", 0.5904, 0.1229, 0.462], ["O", 0.4003, 0.3665, 0.7686], ["O", 0.8246, 0.5061, 0.9916], ["O", 0.8303, 0.2497, 0.026], ["Al", 0.5689, 0.4737, 0.2668], ["O", 0.3689, 0.3626, 0.5531], ["O", 0.7082, 0.7014, 0.921], ["O", 0.3814, 0.5637, 0.6382], ["O", 0.8273, 0.5874, 0.3331], ["O", 0.3094, 0.7214, 0.3581], ["Be", 0.847, 0.1852, 0.6801], ["O", 0.3024, 0.2274, 0.9482], ["Be", 0.1461, 0.9682, 0.1397], ["O", 0.3929, 0.0867, 0.3642], ["Al", 0.2731, 0.4911, 0.5303], ["O", 0.5781, 0.1116, 0.1624], ["Be", 0.4587, 0.4163, 0.6419], ["O", 0.5977, 0.3228, 0.2544], ["Al", 0.2811, 0.155, 0.2924], ["Al", 0.8483, 0.1611, 0.1608], ["Al", 0.5863, 0.8258, 0.3626], ["O", 0.9926, 0.5673, 0.7023], ["O", 0.4975, 0.3016, 0.0308], ["O", 0.9884, 0.3466, 0.8343], ["Al", 0.0, 0.5815, 0.5467], ["Be", 0.4743, 0.8193, 0.8084], ["O", 0.9346, 0.6285, 0.1237], ["Be", 0.4426, 0.6763, 0.6788], ["Be", 0.836, 0.7302, 0.389], ["Be", 0.1786, 0.694, 0.3966], ["O", 0.63, 0.8863, 0.058], ["Al", 0.9559, 0.0393, 0.5731], ["Be", 0.7453, 0.2158, 0.9172], ["O", 0.0362, 0.9061, 0.8607], ["Be", 0.6316, 0.4122, 0.4948], ["Be", 0.079, 0.4471, 0.7733], ["Be", 0.0869, 0.0081, 0.9199], ["O", 0.7531, 0.5482, 0.7767], ["O", 0.7408, 0.3476, 0.4461]]}, "run_times": ["r²SCAN and HSE06 on the channel's crystal in our DFT code (4 atoms): 11 s on 16 vCPUs (Intel Xeon).", "melt, quench and vibrations of the glass with PET-MAD, 6 runs (147 atoms): 2,526 to 6,368 s each on 4 vCPUs (AMD EPYC).", "r²SCAN relaxation of the glass in our DFT code, 6 runs (147 atoms): 114 to 233 s each on 16 vCPUs (AMD EPYC).", "levels of the glass in our DFT code, once with HSE06 and twice with dielectric-dependent PBE0, 6 runs (147 atoms): 139 to 283 s each on 16 vCPUs (AMD EPYC, Intel Xeon).", "melt and quench of the insulator on the channel with PET-MAD, 10 runs (324 atoms): 936 to 5,584 s each on 16 vCPUs (AMD EPYC, Intel Xeon).", "r²SCAN relaxation of the stack in our DFT code, 10 runs (414 atoms): 238 to 607 s each on 16 vCPUs (AMD EPYC, Intel Xeon)."]}